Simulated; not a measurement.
{"formula": "Ba2TiO3F", "space_group": "P4/nmm", "property": "magnetic ordering temperature, exchange couplings and magnons", "method": {"name": "r²SCAN+U (U = 1.4 eV on Ti) fit to collinear orders' energies, with a classical Monte Carlo", "program": "The DFT code and UppASD 6.0.2", "known_error": "On oxides and fluorides with a U it was mostly too low, and came within a quarter of the measured ordering temperature for 7 of 9 in our first test but only 1 of 11 in a second, where it gave 0.1 to 2 times the measured one, and it was far too high for a ferromagnetic iodide."}, "notes": ["These values belong to the calculated collinear order, which may well not be the real one, and another order would have others.", "The couplings are from the energies of collinear orders, with the relaxed crystal held. 11 runs were made, in cells of up to 28 atoms. The k-meshes have 48 to 100 points.", "The Curie–Weiss temperature is much rougher than an ordering temperature, and can have the wrong sign where couplings compete.", "A coupling's neighbours are the number of such pairs that an atom of its first site has, on average.", "With the same couplings, quantum spins S would have mean-field and Curie–Weiss temperatures (S + 1)/S times as large as these classical ones.", "With a U the couplings and magnons may still be too strong. Classical spins order too low, which can hide that in the temperature.", "The remaining notes are on the crystal's structure and ground state.", "r²SCAN+U can choose the wrong magnetic order, or give one to a crystal that really has none.", "A U can give moments to a compound with one d electron that really has none, as it does the metal SrVO₃, and VO₂, whose ions really pair."], "caution": "Some of these results are doubtful; see the notes after them.", "values": {"neel_temperature_K": 2.2, "mean_field_temperature_K": 5.5, "curie_weiss_temperature_K": -4.3, "model_keeps_the_order": true, "magnon_bandwidth_meV": 3.5, "fastest_magnon_speed_km_per_s": 1.5, "mean_spins_with_what_they_induce_μB": {"Ti": 1.0}, "chief_couplings": [{"pair": "Ti–Ti", "distance_Å": 4.06, "neighbours": 4, "spins": "opposed", "J_meV": -0.39}, {"pair": "Ti–Ti", "distance_Å": 5.74, "neighbours": 4, "spins": "parallel", "J_meV": -0.04}, {"pair": "Ti–Ti", "distance_Å": 7.11, "neighbours": 4, "spins": "half opposed", "J_meV": 0.15}, {"pair": "Ti–Ti", "distance_Å": 7.81, "neighbours": 4, "spins": "half opposed", "J_meV": 0.0}]}, "structure": {"origin_choice": 2, "cell": {"a": 4.056, "c": 13.766}, "sites": [["Ba", "2c", 0.25, 0.25, 0.1017], ["Ba", "2c", 0.25, 0.25, 0.3787], ["Ti", "2c", 0.25, 0.25, 0.7638], ["O", "2c", 0.25, 0.25, 0.9083], ["O", "4f", 0.75, 0.25, 0.2544], ["F", "2c", 0.25, 0.25, 0.5798]], "relaxed_in": "r²SCAN+U (U = 1.4 eV on Ti)", "starting_structure": "a calculated one from the Open Quantum Materials Database"}, "ground_state": {"method": "r²SCAN+U", "program": "dft", "energy_above_hull_meV_per_atom": 38, "magnetic_order": "antiferromagnetic", "kind_of_order_is_decided_in_this_method": false}, "notes_on_the_results": {"notes": ["They are fitted to E = −Σ J e·e over pairs of unit vectors, so a positive J favours parallel spins. There are 4 couplings, out to 7.8 Å, which take in those of longer bonds. The fit misses the energies by 0.00 meV per spin, where those energies span 1.9 meV per spin.", "All of one atom's couplings add up to: Ti +1.43 meV. In such a sum each counts as positive where it favours this order. In the model, parallel spins lie 1.3 meV per spin above this order, with the structure held.", "In the model this order is stable against every small turn, so no spiral, canting or other order lies lower.", "In one direction its order has next to no stiffness, since its layers or chains are hardly coupled or since couplings cancel, and a lone layer or chain of such spins never quite orders. So the Monte Carlo's figure is only an estimate: the temperature at which the order spreads across the finite sample that was simulated, or across one of its layers. Whether and where the real crystal orders would depend on its anisotropy and on quantum fluctuations, which are left out.", "The magnons are from linear spin-wave theory without anisotropy. The lowest branch's long waves travel at up to 1.2 km/s. Another branch, with little or no gap, reaches 1.5 km/s, by the same theory in our own scripts. The second is taken as the magnons' speed.", "The remaining notes are on the crystal's structure and ground state.", "The lowest calculated mixture of competing phases rests on the fitted energy of Ti, with which that metal's compounds are usually off by 0.1 eV for each of its atoms, and seldom by over 0.3. Alloys and other metal-rich compounds of Ti are left out in r²SCAN+U, and one of them might lower the mixture.", "The magnetic order is undecided, since the lowest states are too close to rank with confidence.", "The gap depends on the order: in r²SCAN+U and on the same k-points, another state, with a net moment of 1.0 μB per formula unit, has a gap that is 0.63 eV narrower."]}, "run_times": {"this_property": ["r²SCAN+U single point, 9 runs (28 atoms, spin-polarised): from 11 s (50 k-points) to 58 s (48 k-points) on 16 vCPUs (AMD EPYC), summing to 3.6 min.", "r²SCAN+U single point, 2 runs (14 atoms, 100 k-points, spin-polarised): 23 to 31 s each on 4 vCPUs (AMD EPYC).", "UppASD, classical Heisenberg Monte Carlo temperature scan with the model's ground state and spin waves (4 spins and 32 couplings per cell, supercells of some thousands of spins): 45 s on 16 vCPUs (AMD EPYC).", "Together these used 74 vCPU-minutes."]}}